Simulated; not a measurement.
{"formula": "ZnTiN2", "space_group": "P3m1", "property": "effective masses", "method": {"name": "r²SCAN without spin–orbit coupling or phonons, as the bare bands' conductivity masses, averaged over each edge's carriers at 300 K", "program": "Our DFT code and BoltzTraP2 26.3.1", "known_error": "In our tests against HSE06 with spin–orbit coupling, r²SCAN's mean masses were 8% off for the electrons of 12 semiconductors and 13% off for the holes of nine, which were mostly too light."}, "notes": ["A carrier's mass is the harmonic mean over directions.", "The distance to the next band is the least at one k-point, among the states within 0.1 eV of the edge.", "The remaining notes are on the crystal's structure and ground state.", "The gap in r²SCAN is typically 20 to 30% too narrow, by our tests."], "values": {"electron_mass_mₑ": 2.0, "electron_masses_by_direction_mₑ": {"in the ab plane": 1.9, "along c": 2.1}, "electron_density_of_states_mass_mₑ": 4.8, "effective_density_of_conduction_states_at_300_K_per_cm3": 2.7e+20, "conduction_bottom_at": "L", "distance_to_the_next_conduction_band_eV": 1.18, "hole_mass_mₑ": 0.51, "hole_masses_by_direction_mₑ": {"in the ab plane": 0.38, "along c": 1.9}, "hole_density_of_states_mass_mₑ": 1.0, "effective_density_of_valence_states_at_300_K_per_cm3": 2.7e+19, "valence_top_at": "Γ", "distance_to_the_next_valence_band_eV": 0.0}, "structure": {"cell": {"a": 3.065, "c": 5.201}, "sites": [["Zn", "1a", 0, 0, 0], ["Ti", "1b", "1/3", "2/3", 0.4513], ["N", "1a", 0, 0, 0.6289], ["N", "1c", "2/3", "1/3", 0.205]], "relaxed_in": "r²SCAN", "starting_structure": "a calculated one from the Alexandria database"}, "ground_state": {"method": "r²SCAN", "program": "our DFT code", "energy_above_hull_meV_per_atom": 44, "magnetic_order": "none"}, "repeats": [{"of": "a calculation of effective masses", "report": ["Carrier masses, on the structure that our DFT code relaxed, by BoltzTraP2 on VASP's bands in r²SCAN without spin–orbit coupling, whose gap is 1.34 eV. They are averaged over the carriers in all of a band edge's valleys at 300 K, with one relaxation time.", "Electrons, whose edge lies at L: 1.93 mₑ in the ab plane and 2.11 along c, with a harmonic mean of 1.99. Their density-of-states mass, with all bands and valleys, is 4.81 mₑ. At the edge's own wavevector, the next band lies 1.40 eV higher. Among the states within 0.1 eV of the edge, that vertical distance falls to about 1.18 eV.", "Holes, whose edge lies at Γ: 0.38 mₑ in the ab plane and 1.87 along c, with a harmonic mean of 0.51. Their density-of-states mass, with all bands and valleys, is 1.04 mₑ. Two bands meet at the edge.", "Each run chooses its own uniform k-mesh, which here has 1,536 points, so part of any difference from another run may be the mesh's."], "run_times": {"this_calculation": ["BoltzTraP2, band interpolation and Boltzmann transport (4 atoms, 4 bands, 610 irreducible k-points): 22 s on 4 vCPUs (AMD EPYC)."]}}], "notes_on_the_results": {"notes": ["Two bands meet at the valence top.", "The remaining notes are on the crystal's structure and ground state.", "The crystal lies 44 meV per atom above another structure of this formula, one from the Materials Project in space group Pna2_1."]}, "run_times": {"this_property": ["Our DFT code, r²SCAN single point with band energies, 5 runs (4 atoms, 243 k-points): from 6 s (bands at 161 k-points) to 9 s (bands at 320 k-points) on 4 vCPUs (AMD EPYC), summing to 38 s.", "BoltzTraP2, band interpolation and Boltzmann transport (4 atoms, 4 bands, 610 irreducible k-points): 29 s on 4 vCPUs (AMD EPYC).", "Together these used 4.5 vCPU-minutes."]}}